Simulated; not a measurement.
{"formula": "VB2", "space_group": "P6/mmm", "property": "the elastic constants, and the bulk, shear and Young's moduli", "method": {"name": "small strains, starting from the crystal as relaxed in RPBE", "program": "our DFT code", "run_in": "RPBE", "as_run": ["Our DFT code strained the relaxed crystal, in RPBE."], "in_general": "The cell is strained slightly along each independent direction, its atoms are relaxed, and the elastic constants are read from the stresses, in the ground state's own method and magnetic order. The moduli are Hill's means for a dense polycrystal at 0 K. They say how a perfect crystal gives at first, and nothing of when it yields or breaks. Our DFT code, VASP or ABINIT gives the forces and stresses, and our own scripts fit the constants to them. Outside our DFT code they also relax the atoms, and they correct VASP's stress for its cutoff."}, "notes": ["Our DFT code strained the relaxed crystal, in RPBE."], "structure": {"cell": {"a": 3.012, "c": 3.047}, "sites": [["V", "1a", 0, 0, 0], ["B", "2d", "1/3", "2/3", 0.5]], "relaxed_in": "RPBE", "starting_structure": "a measured one from the Crystallography Open Database"}, "values": {"bulk_modulus_in_GPa": 272, "shear_modulus_in_GPa": 233, "Young's_modulus_in_GPa": 543}, "notes_on_the_results": {"notes": ["Elastic constants in GPa (atoms relaxed under strains of about 2%, x along a and y in the plane of a and b): C₁₁ = 659, C₁₂ = 115, C₁₃ = 117, C₃₃ = 464, C₄₄ = 213.", "A polycrystal, by Hill's mean: bulk modulus 272 GPa, shear modulus 233 GPa, Young's modulus 543 GPa, Poisson's ratio 0.17."]}, "run_times": {"this_calculation": ["Our DFT code, RPBE relaxation in a fixed cell for the elastic constants, 2 runs (3 atoms, 24×24×24 k-mesh, 1 step): 3 s each on 4 vCPUs (AMD EPYC).", "Our DFT code, RPBE relaxation in a fixed cell for the elastic constants, 2 runs (3 atoms, 24×24×24 k-mesh, 3 steps): 13 to 14 s each on 16 vCPUs.", "Together these used 7.6 vCPU-minutes."]}}